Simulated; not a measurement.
{"series": "Core levels after adsorption of compounds of Hf on bare Pd(111)", "what_changes": "the ligands", "about": "These values are gathered from the members' own records, and the series may have further members that aren't given here. A pair of members is compared in the methods that have both. The methods disagree on it if two put it in opposite orders, each by more than any stated margin, and it's otherwise too close to tell if one is within that margin. Signs are counted likewise. A percentage is null where the mean size is within the margin. Agreement between methods doesn't show that they're right.", "quantities": [{"quantity": "Hf 4f7/2 binding energy from the Fermi level, in eV", "methods_and_checks": ["Plane-wave PAW DFT in VASP 6.6.1, as the difference of total energies with and without a core hole, corrected on a surface for the hole's periodic images. Each functional takes the same structure, which r²SCAN+rVV10 in our DFT code relaxed, mostly from a learned potential's proposal. Each element's binding energies are tied to one measured line, so the functionals' agreement on their size shows little, and it's their changes between members that test them. The runs have a frozen core, and on our test molecules r²SCAN's 2p shifts of Al, Si, P and S were on average 6 to 7% larger than all-electron PySCF's, by up to 0.6 eV, and some metals' were off by as large a share or more. A small shift whose initial- and final-state parts nearly cancel can be off by a larger one. A member with unlike atoms of an element gives the sort that its note names. Unless the quantity names an element, that atom can be of another element from one member to the next, as the one that binds comes first. Outside metals each face has its own zero, its vacuum level, so a change of binding energy between faces includes that of their potentials, and spectra wouldn't show it as it stands. Members can differ in their site and coverage, and their own records have the known errors."], "members": [{"member": "HfCl4", "note": "4f7/2 of Hf in HfCl4, bonded to 4 Cl, and to 3 Pd of the surface; its sort is unchecked against measurements", "r²SCAN": 15.74, "RPBE": 15.59, "PBEsol": 15.47}, {"member": "Hf(NMe2)4", "note": "4f7/2 of Hf in Hf(NMe2)4, bonded to 4 N, and to 2 Pd of the surface; its sort is unchecked against measurements", "r²SCAN": 15.17, "RPBE": 15.05, "PBEsol": 14.9}, {"member": "HfCp(NMe2)3", "note": "4f7/2 of Hf in HfCp(NMe2)3, bonded to 3 N and 5 C; its own record has a doubt; its sort is unchecked against measurements", "r²SCAN": 16.05, "RPBE": 15.88, "PBEsol": 15.74}], "agreement": {"margin": 0.1, "all methods": {"on_each_member's_sign": {"agree": 3, "disagree": 0}, "on_each_pair's_order": {"agree": 3, "disagree": 0}}, "RPBE against r²SCAN": {"on_each_member's_sign": {"agree": 3, "disagree": 0}, "on_each_pair's_order": {"agree": 3, "disagree": 0}, "mean_difference": -0.147, "mean_absolute_difference_as_percent_of_the_mean_size": 0.9, "mean_absolute_difference_in_changes_between_members_as_percent_of_their_mean_size": 5.7}, "PBEsol against r²SCAN": {"on_each_member's_sign": {"agree": 3, "disagree": 0}, "on_each_pair's_order": {"agree": 3, "disagree": 0}, "mean_difference": -0.283, "mean_absolute_difference_as_percent_of_the_mean_size": 1.8, "mean_absolute_difference_in_changes_between_members_as_percent_of_their_mean_size": 4.5}}}, {"quantity": "shift of the named atom's line from the free molecule's, in eV", "methods_and_checks": ["Plane-wave PAW DFT in VASP 6.6.1, as the difference of total energies with and without a core hole, corrected on a surface for the hole's periodic images. Each functional takes the same structure, which r²SCAN+rVV10 in our DFT code relaxed, mostly from a learned potential's proposal. Each element's binding energies are tied to one measured line, so the functionals' agreement on their size shows little, and it's their changes between members that test them. The runs have a frozen core, and on our test molecules r²SCAN's 2p shifts of Al, Si, P and S were on average 6 to 7% larger than all-electron PySCF's, by up to 0.6 eV, and some metals' were off by as large a share or more. A small shift whose initial- and final-state parts nearly cancel can be off by a larger one. A member with unlike atoms of an element gives the sort that its note names. Unless the quantity names an element, that atom can be of another element from one member to the next, as the one that binds comes first. Outside metals each face has its own zero, its vacuum level, so a change of binding energy between faces includes that of their potentials, and spectra wouldn't show it as it stands. Members can differ in their site and coverage, and their own records have the known errors."], "members": [{"member": "HfCl4", "note": "4f7/2 of Hf in HfCl4, bonded to 4 Cl, and to 3 Pd of the surface; counted from free HfCl4's Hf bonded to 4 Cl; its sort is unchecked against measurements", "r²SCAN": -3.25, "RPBE": -3.25, "PBEsol": -3.02}, {"member": "Hf(NMe2)4", "note": "4f7/2 of Hf in Hf(NMe2)4, bonded to 4 N, and to 2 Pd of the surface; counted from free Hf(NMe2)4's Hf bonded to 4 N; its sort is unchecked against measurements", "r²SCAN": 0.25, "RPBE": 0.12, "PBEsol": 0.38}, {"member": "HfCp(NMe2)3", "note": "4f7/2 of Hf in HfCp(NMe2)3, bonded to 3 N and 5 C; counted from free HfCp(NMe2)3's Hf bonded to 3 N and 5 C; its own record has a doubt; its sort is unchecked against measurements", "r²SCAN": 0.88, "RPBE": 0.72, "PBEsol": 0.97}], "agreement": {"margin": 0.1, "all methods": {"on_each_member's_sign": {"agree": 3, "disagree": 0}, "on_each_pair's_order": {"agree": 3, "disagree": 0}}, "RPBE against r²SCAN": {"on_each_member's_sign": {"agree": 3, "disagree": 0}, "on_each_pair's_order": {"agree": 3, "disagree": 0}, "mean_difference": -0.0967, "mean_absolute_difference_as_percent_of_the_mean_size": 6.6, "mean_absolute_difference_in_changes_between_members_as_percent_of_their_mean_size": 3.9}, "PBEsol against r²SCAN": {"on_each_member's_sign": {"agree": 3, "disagree": 0}, "on_each_pair's_order": {"agree": 3, "disagree": 0}, "mean_difference": 0.15, "mean_absolute_difference_as_percent_of_the_mean_size": 10.3, "mean_absolute_difference_in_changes_between_members_as_percent_of_their_mean_size": 3.4}}}, {"quantity": "shift from the substrate's own line, of a surface atom that the species has changed, in eV", "methods_and_checks": ["Plane-wave PAW DFT in VASP 6.6.1, as the difference of total energies with and without a core hole, corrected on a surface for the hole's periodic images. Each functional takes the same structure, which r²SCAN+rVV10 in our DFT code relaxed, mostly from a learned potential's proposal. Each element's binding energies are tied to one measured line, so the functionals' agreement on their size shows little, and it's their changes between members that test them. The runs have a frozen core, and on our test molecules r²SCAN's 2p shifts of Al, Si, P and S were on average 6 to 7% larger than all-electron PySCF's, by up to 0.6 eV, and some metals' were off by as large a share or more. A small shift whose initial- and final-state parts nearly cancel can be off by a larger one. A member with unlike atoms of an element gives the sort that its note names. Unless the quantity names an element, that atom can be of another element from one member to the next, as the one that binds comes first. Outside metals each face has its own zero, its vacuum level, so a change of binding energy between faces includes that of their potentials, and spectra wouldn't show it as it stands. Members can differ in their site and coverage, and their own records have the known errors."], "members": [{"member": "HfCl4", "note": "3d5/2 of surface Pd bonded to 9 Pd, and to Cl of the species; its sort is unchecked against measurements", "r²SCAN": 0.06, "RPBE": 0.03, "PBEsol": 0.03}, {"member": "Hf(NMe2)4", "note": "3d5/2 of surface Pd bonded to 9 Pd, and to N of the species; its sort is unchecked against measurements", "r²SCAN": 0.67, "RPBE": 0.59, "PBEsol": 0.59}, {"member": "HfCp(NMe2)3", "note": "3d5/2 of surface Pd bonded to 9 Pd, and to N of the species; its own record has a doubt; its sort is unchecked against measurements", "r²SCAN": 0.35, "RPBE": 0.3, "PBEsol": 0.31}], "agreement": {"margin": 0.1, "all methods": {"on_each_member's_sign": {"agree": 2, "disagree": 0, "too_close_to_tell": 1}, "on_each_pair's_order": {"agree": 3, "disagree": 0}}, "RPBE against r²SCAN": {"on_each_member's_sign": {"agree": 2, "disagree": 0, "too_close_to_tell": 1}, "on_each_pair's_order": {"agree": 3, "disagree": 0}, "mean_difference": -0.0533, "mean_absolute_difference_as_percent_of_the_mean_size": 14.8, "mean_absolute_difference_in_changes_between_members_as_percent_of_their_mean_size": 8.2}, "PBEsol against r²SCAN": {"on_each_member's_sign": {"agree": 2, "disagree": 0, "too_close_to_tell": 1}, "on_each_pair's_order": {"agree": 3, "disagree": 0}, "mean_difference": -0.05, "mean_absolute_difference_as_percent_of_the_mean_size": 13.9, "mean_absolute_difference_in_changes_between_members_as_percent_of_their_mean_size": 8.2}}}, {"quantity": "N 1s binding energy from the Fermi level, in eV", "methods_and_checks": ["Plane-wave PAW DFT in VASP 6.6.1, as the difference of total energies with and without a core hole, corrected on a surface for the hole's periodic images. Each functional takes the same structure, which r²SCAN+rVV10 in our DFT code relaxed, mostly from a learned potential's proposal. Each element's binding energies are tied to one measured line, so the functionals' agreement on their size shows little, and it's their changes between members that test them. The runs have a frozen core, and on our test molecules r²SCAN's 2p shifts of Al, Si, P and S were on average 6 to 7% larger than all-electron PySCF's, by up to 0.6 eV, and some metals' were off by as large a share or more. A small shift whose initial- and final-state parts nearly cancel can be off by a larger one. A member with unlike atoms of an element gives the sort that its note names. Unless the quantity names an element, that atom can be of another element from one member to the next, as the one that binds comes first. Outside metals each face has its own zero, its vacuum level, so a change of binding energy between faces includes that of their potentials, and spectra wouldn't show it as it stands. Members can differ in their site and coverage, and their own records have the known errors."], "members": [{"member": "Hf(NMe2)4", "note": "1s of N in Hf(NMe2)4, bonded to 2 C and Hf, and to Pd of the surface; its sort is unchecked against measurements", "r²SCAN": 397.73, "RPBE": 397.77, "PBEsol": 397.93}, {"member": "HfCp(NMe2)3", "note": "1s of N in HfCp(NMe2)3, bonded to 2 C and Hf, and to Pd of the surface; its own record has a doubt; its sort is unchecked against measurements", "r²SCAN": 398.48, "RPBE": 398.5, "PBEsol": 398.64}], "agreement": {"margin": 0.1, "all methods": {"on_each_member's_sign": {"agree": 2, "disagree": 0}, "on_each_pair's_order": {"agree": 1, "disagree": 0}}, "RPBE against r²SCAN": {"on_each_member's_sign": {"agree": 2, "disagree": 0}, "on_each_pair's_order": {"agree": 1, "disagree": 0}, "mean_difference": 0.03, "mean_absolute_difference_as_percent_of_the_mean_size": 0.0, "mean_absolute_difference_in_changes_between_members_as_percent_of_their_mean_size": 2.7}, "PBEsol against r²SCAN": {"on_each_member's_sign": {"agree": 2, "disagree": 0}, "on_each_pair's_order": {"agree": 1, "disagree": 0}, "mean_difference": 0.18, "mean_absolute_difference_as_percent_of_the_mean_size": 0.0, "mean_absolute_difference_in_changes_between_members_as_percent_of_their_mean_size": 5.3}}}, {"quantity": "C 1s binding energy from the Fermi level, in eV", "methods_and_checks": ["Plane-wave PAW DFT in VASP 6.6.1, as the difference of total energies with and without a core hole, corrected on a surface for the hole's periodic images. Each functional takes the same structure, which r²SCAN+rVV10 in our DFT code relaxed, mostly from a learned potential's proposal. Each element's binding energies are tied to one measured line, so the functionals' agreement on their size shows little, and it's their changes between members that test them. The runs have a frozen core, and on our test molecules r²SCAN's 2p shifts of Al, Si, P and S were on average 6 to 7% larger than all-electron PySCF's, by up to 0.6 eV, and some metals' were off by as large a share or more. A small shift whose initial- and final-state parts nearly cancel can be off by a larger one. A member with unlike atoms of an element gives the sort that its note names. Unless the quantity names an element, that atom can be of another element from one member to the next, as the one that binds comes first. Outside metals each face has its own zero, its vacuum level, so a change of binding energy between faces includes that of their potentials, and spectra wouldn't show it as it stands. Members can differ in their site and coverage, and their own records have the known errors."], "members": [{"member": "Hf(NMe2)4", "note": "1s of C in Hf(NMe2)4, bonded to 3 H and N; its sort is unchecked against measurements", "r²SCAN": 284.8, "RPBE": 284.79, "PBEsol": 284.73}, {"member": "HfCp(NMe2)3", "note": "1s of C in HfCp(NMe2)3, bonded to 3 H and N; its own record has a doubt; its sort is unchecked against measurements", "r²SCAN": 285.36, "RPBE": 285.3, "PBEsol": 285.23}], "agreement": {"margin": 0.1, "all methods": {"on_each_member's_sign": {"agree": 2, "disagree": 0}, "on_each_pair's_order": {"agree": 1, "disagree": 0}}, "RPBE against r²SCAN": {"on_each_member's_sign": {"agree": 2, "disagree": 0}, "on_each_pair's_order": {"agree": 1, "disagree": 0}, "mean_difference": -0.035, "mean_absolute_difference_as_percent_of_the_mean_size": 0.0, "mean_absolute_difference_in_changes_between_members_as_percent_of_their_mean_size": 8.9}, "PBEsol against r²SCAN": {"on_each_member's_sign": {"agree": 2, "disagree": 0}, "on_each_pair's_order": {"agree": 1, "disagree": 0}, "mean_difference": -0.1, "mean_absolute_difference_as_percent_of_the_mean_size": 0.0, "mean_absolute_difference_in_changes_between_members_as_percent_of_their_mean_size": 10.7}}}]}